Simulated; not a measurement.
{"material": "amorphous SiO₂/largely crystalline HfO₂ with an oxide layer of 50% Mo and 50% Yb", "family": "dipole layers between amorphous silica and largely crystalline hafnia", "design": {"dopant": "Yb", "codopant": "Mo", "share": 50}, "added_cations_1e14_per_cm2": {"Mo": 3.63, "Yb": 3.63}, "method": "Learned potentials made this structure. NEP89 quenched the two films, and PET-MAD relaxed them, and then, with every mass set to 25 u, melted the middle of the stack at 5000 K, held it at 3200 K for 4.5 ps, cooled it to 1400 K in 9 ps and then to 100 K, and relaxed it. r²SCAN in VASP at 420 eV (PAW, Γ point, dipole correction) then relaxed it for up to 12 steps, towards 0.12 eV/Å. Atoms tagged 0 stayed where the potentials put them, and those tagged 2 moved as one body. A threshold shift is the vacuum step of a blank, which is the same stack with a layer of HfO₂, less this stack's. The learned potential is poor for open 4f shells, so it melted Lu in place of Yb, and only the DFT relaxation tells the two apart. There Yb is trivalent, with its 4f electrons held in the core, so their levels are left out of the gap. Our DFT code has no PAW file of Eu, Gd or Yb with 4f in the core, so VASP calculated these cells. The undoped ones are our DFT code's.", "check_against_measurements": "This method missed its check: for six elements, differences between mean shifts were 0.32 V off, where 0.25 was allowed and predicting no change gives 0.44. That supports a large change's direction, and not its size. The other quantities are unchecked. No measured shift was compared for Mo. No measured shift was compared for Yb.", "limits": "There is no silicon channel, gate metal or fixed charge, and the layer was put at the interface by hand. The potentials have no explicit long-range electrostatics. PET-MAD's energies favour large dipoles more than r²SCAN's do, so it probably exaggerates differences between layers. The slab's free faces can set its gap. The melt's height is fixed by an assumed volume for each oxide, which the added thickness mostly repeats.", "note": "This is one small glass. Its step scatters from glass to glass by 0.6 to 1.2 V, depending on the layer, so only the mean of many is a prediction. A state's shares are of its weight inside VASP's PAW spheres, and another division would give other shares.", "zero_of_the_shifts": "The blank only adds HfO₂ to HfO₂, which should shift nothing, yet its vacuum step lies 0.26 ± 0.05 V from that of the stack with no layer, for an unknown cause. So the zero of these shifts is unsure by about that much, and those from the blank were mostly more negative than the measured ones. This layer's mean shift is negative from the blank and positive from the stack with no layer, so the calculation doesn't show which way it moves a threshold.", "threshold_shift_of_all_cells_V": {"mean": -0.118, "standard_error": 0.078, "cells": 128, "mean_from_the_stack_with_no_layer": 0.147}, "r2SCAN": {"vacuum_step_hafnia_less_silica_eV": -1.127, "slab_gap_eV": 3.026, "highest_filled_state_shares": {"O": 0.93, "Si": 0.0, "Hf": 0.03, "Yb": 0.03, "Mo": 0.01}, "lowest_empty_state_shares": {"O": 0.25, "Si": 0.0, "Hf": 0.01, "Yb": 0.04, "Mo": 0.7}, "threshold_shift_V": -0.735, "largest_force_left_eV_per_angstrom": 0.563, "dopants": {"Mo": {"effective_coordination_number": 3.97, "oxygen_bond_angstrom": 1.785, "share_of_its_oxygens_on_Si": 0.12, "share_of_its_oxygens_on_Hf": 0.35}, "Yb": {"effective_coordination_number": 5.31, "oxygen_bond_angstrom": 2.211, "share_of_its_oxygens_on_Si": 0.11, "share_of_its_oxygens_on_Hf": 0.44}}, "Si_O_Si_bridges": 46, "oxygens_on_one_Si": 4, "O_O_bonds": 0}, "structure_from_the_learned_potentials": {"cell_angstrom": [10.5, 10.5, 30.0], "elements": "O O O O Si O Si O O O O O Si O O Si Si Si O Si Si O O O Si O Si O O Si O O O Si O O O O O Si Si O O Si O O O O O Si Si O O O O O O Si Si O Si O O O Si Si O O Si O O Si O Hf Hf O O O O O O O O O O O O Hf O O Hf Hf O O O Hf Hf O O Hf O Hf Hf O Hf Hf Hf Hf O O Hf O Hf O O O O O O O O O O Hf O O O O Hf Hf Hf Hf O O O O Hf O Hf O O Hf O O O O O Yb O O O Mo O O Mo Yb O O O O Mo O Yb O Mo O Yb O O O", "tags": "01001111001000010100011011110001001000001110110010001011111100011010110121211222221112211222122211121112112111222212111121112122211212222221211111111111111111111111111111", "positions_angstrom": [[7.958, 3.794, 7.665], [6.059, 8.511, 10.09], [5.118, 6.359, 5.365], [9.864, 5.05, 6.114], [2.944, 9.649, 9.64], [0.868, 2.839, 9.838], [3.278, 4.028, 11.104], [3.334, 6.379, 14.34], [9.252, 0.925, 7.816], [0.346, 1.408, 5.683], [4.772, 4.137, 11.642], [6.62, 9.999, 7.679], [1.799, 3.466, 8.627], [5.679, 4.941, 7.453], [5.818, 0.955, 5.506], [10.454, 7.838, 12.159], [1.825, 1.175, 6.361], [5.144, 8.909, 11.427], [1.164, 7.209, 6.572], [4.845, 2.131, 6.056], [5.746, 4.946, 5.821], [6.45, 3.768, 9.716], [6.724, 2.363, 11.825], [1.703, 10.051, 6.366], [1.513, 1.778, 10.909], [8.712, 3.984, 16.848], [8.486, 5.82, 11.676], [7.117, 5.044, 11.989], [5.318, 7.782, 7.694], [0.31, 5.913, 7.146], [3.46, 8.271, 6.02], [2.664, 2.637, 11.676], [8.858, 8.914, 8.845], [5.643, 9.071, 8.628], [3.527, 8.879, 10.97], [2.117, 8.838, 8.445], [7.311, 4.863, 5.356], [4.976, 3.59, 5.304], [1.847, 2.175, 7.649], [2.095, 8.552, 6.846], [9.383, 7.478, 9.421], [10.396, 9.388, 12.578], [7.486, 0.626, 9.879], [9.296, 1.217, 6.186], [9.066, 7.055, 12.577], [3.134, 3.964, 9.463], [4.357, 10.012, 8.946], [9.771, 6.56, 8.171], [8.358, 6.456, 10.196], [6.4, 3.652, 8.137], [5.002, 7.804, 6.094], [8.697, 2.614, 5.61], [0.07, 7.727, 10.528], [8.28, 0.032, 5.637], [9.956, 0.167, 10.247], [8.355, 0.47, 12.342], [2.583, 5.34, 11.771], [8.812, 0.037, 9.106], [7.028, 0.826, 11.449], [1.207, 7.19, 12.927], [6.719, 10.214, 6.041], [3.318, 1.574, 5.783], [5.481, 2.404, 7.566], [0.463, 1.424, 12.114], [9.878, 0.238, 11.865], [8.514, 4.124, 6.168], [2.153, 0.47, 10.164], [6.064, 8.851, 5.417], [6.293, 3.817, 11.309], [5.322, 7.957, 12.668], [1.253, 4.799, 7.878], [2.266, 5.999, 13.219], [6.24, 2.464, 22.872], [8.736, 9.449, 20.582], [7.705, 2.462, 24.265], [2.177, 9.561, 18.929], [10.078, 4.167, 20.974], [0.987, 5.964, 22.875], [0.988, 9.469, 22.872], [0.99, 2.468, 22.882], [8.963, 9.478, 22.674], [3.751, 7.718, 24.631], [7.57, 0.691, 20.885], [10.133, 9.39, 19.127], [7.566, 4.254, 20.78], [6.557, 4.21, 24.694], [3.714, 9.479, 22.675], [0.798, 0.632, 19.355], [1.976, 2.417, 19.085], [3.75, 4.216, 24.642], [5.127, 7.713, 23.165], [7.71, 5.961, 24.264], [4.827, 4.204, 20.943], [1.312, 7.717, 24.684], [8.966, 2.465, 22.682], [5.121, 0.715, 23.164], [6.105, 4.324, 19.258], [7.031, 2.454, 19.142], [4.316, 2.809, 18.755], [10.371, 0.717, 23.167], [4.827, 0.863, 20.957], [6.15, 7.735, 19.241], [3.455, 9.428, 20.577], [6.563, 7.712, 24.69], [3.47, 5.97, 20.492], [6.14, 0.644, 19.405], [7.71, 9.466, 24.261], [3.375, 2.492, 20.627], [10.071, 0.731, 21.016], [2.314, 0.692, 20.82], [2.46, 5.964, 24.261], [6.237, 9.464, 22.875], [2.458, 2.466, 24.269], [8.997, 4.216, 24.638], [10.106, 5.964, 19.057], [1.306, 0.714, 24.693], [3.579, 4.285, 16.492], [2.133, 5.809, 18.759], [2.3, 7.674, 20.593], [6.022, 4.134, 17.2], [8.997, 0.714, 24.639], [10.082, 7.68, 21.013], [7.55, 7.75, 20.743], [8.692, 5.994, 20.548], [6.554, 0.715, 24.69], [2.255, 4.255, 20.753], [3.748, 0.717, 24.638], [1.309, 4.218, 24.696], [10.375, 7.717, 23.162], [8.595, 2.473, 20.583], [0.818, 7.669, 19.157], [10.374, 4.214, 23.17], [7.294, 5.985, 18.995], [8.964, 5.967, 22.678], [9.002, 7.718, 24.631], [3.717, 5.962, 22.678], [2.458, 9.469, 24.259], [3.714, 2.469, 22.683], [5.122, 4.211, 23.169], [4.772, 6.088, 18.946], [6.238, 5.96, 22.879], [0.771, 4.242, 19.293], [4.837, 7.673, 21.015], [9.905, 2.401, 18.981], [1.275, 7.811, 17.138], [6.362, 9.611, 14.923], [10.02, 2.664, 14.564], [9.763, 2.05, 16.766], [7.049, 3.295, 14.707], [7.384, 9.588, 18.988], [1.369, 4.784, 13.986], [6.915, 9.867, 16.56], [8.493, 0.215, 16.513], [6.564, 8.168, 17.142], [7.219, 4.467, 15.931], [5.307, 7.607, 14.706], [9.603, 4.582, 12.021], [3.835, 8.207, 16.224], [1.177, 3.565, 17.149], [5.719, 10.431, 11.761], [10.156, 4.21, 13.774], [5.832, 0.57, 17.285], [2.814, 6.425, 16.632], [6.665, 6.073, 15.268], [2.942, 2.901, 17.333], [9.215, 5.264, 14.693], [2.37, 9.666, 16.869], [4.84, 9.436, 19.16], [3.184, 1.457, 16.411], [0.789, 0.65, 17.283]]}, "structure_after_r2SCAN": {"cell_angstrom": [10.5, 10.5, 30.0], "elements": "O O O O Si O Si O O O O O Si O O Si Si Si O Si Si O O O Si O Si O O Si O O O Si O O O O O Si Si O O Si O O O O O Si Si O O O O O O Si Si O Si O O O Si Si O O Si O O Si O Hf Hf O O O O O O O O O O O O Hf O O Hf Hf O O O Hf Hf O O Hf O Hf Hf O Hf Hf Hf Hf O O Hf O Hf O O O O O O O O O O Hf O O O O Hf Hf Hf Hf O O O O Hf O Hf O O Hf O O O O O Yb O O O Mo O O Mo Yb O O O O Mo O Yb O Mo O Yb O O O", "tags": "01001111001000010100011011110001001000001110110010001011111100011010110121211222221112211222122211121112112111222212111121112122211212222221211111111111111111111111111111", "positions_angstrom": [[7.958, 3.794, 7.665], [6.036, 8.496, 10.088], [5.118, 6.359, 5.365], [9.864, 5.05, 6.114], [2.938, 9.653, 9.635], [0.848, 2.842, 9.83], [3.267, 3.982, 11.084], [3.184, 6.24, 14.299], [9.252, 0.925, 7.816], [0.346, 1.408, 5.683], [4.746, 4.043, 11.654], [6.62, 9.999, 7.679], [1.799, 3.466, 8.627], [5.679, 4.941, 7.453], [5.818, 0.955, 5.506], [10.378, 7.79, 12.158], [1.825, 1.175, 6.361], [5.122, 8.875, 11.434], [1.164, 7.209, 6.572], [4.845, 2.131, 6.056], [5.746, 4.946, 5.821], [6.432, 3.752, 9.713], [6.764, 2.34, 11.806], [1.703, 10.051, 6.366], [1.488, 1.761, 10.89], [8.113, 4.067, 16.693], [8.37, 5.86, 11.623], [7.038, 5.051, 11.978], [5.318, 7.782, 7.694], [0.31, 5.913, 7.146], [3.46, 8.271, 6.02], [2.637, 2.604, 11.658], [8.858, 8.914, 8.845], [5.643, 9.071, 8.628], [3.506, 8.89, 10.966], [2.117, 8.838, 8.445], [7.311, 4.863, 5.356], [4.976, 3.59, 5.304], [1.847, 2.175, 7.649], [2.095, 8.552, 6.846], [9.345, 7.47, 9.409], [10.41, 9.343, 12.59], [7.483, 0.601, 9.881], [9.296, 1.217, 6.186], [8.937, 7.097, 12.532], [3.152, 3.918, 9.442], [4.357, 10.012, 8.946], [9.771, 6.56, 8.171], [8.255, 6.492, 10.141], [6.4, 3.652, 8.137], [5.002, 7.804, 6.094], [8.697, 2.614, 5.61], [0.021, 7.682, 10.533], [8.28, 0.032, 5.637], [9.959, 0.144, 10.245], [8.356, 0.416, 12.333], [2.553, 5.306, 11.698], [8.808, 0.034, 9.104], [7.021, 0.789, 11.452], [1.068, 7.045, 12.93], [6.719, 10.214, 6.041], [3.318, 1.574, 5.783], [5.481, 2.404, 7.566], [0.459, 1.384, 12.112], [9.88, 0.193, 11.864], [8.514, 4.124, 6.168], [2.131, 0.469, 10.131], [6.064, 8.851, 5.417], [6.273, 3.781, 11.308], [5.237, 7.865, 12.634], [1.253, 4.799, 7.878], [2.143, 5.848, 13.164], [5.44, 2.508, 22.509], [7.984, 9.498, 20.221], [6.905, 2.506, 23.902], [1.453, 9.614, 18.587], [9.307, 4.205, 20.619], [0.187, 6.008, 22.512], [0.188, 9.513, 22.509], [0.19, 2.512, 22.519], [8.163, 9.522, 22.311], [2.951, 7.762, 24.268], [6.794, 0.73, 20.529], [9.398, 9.41, 18.776], [6.814, 4.29, 20.44], [5.757, 4.254, 24.331], [2.914, 9.523, 22.312], [0.057, 0.646, 19.011], [1.219, 2.459, 18.77], [2.95, 4.26, 24.278], [4.327, 7.757, 22.802], [6.91, 6.005, 23.9], [4.053, 4.281, 20.562], [0.512, 7.761, 24.321], [8.166, 2.509, 22.32], [4.321, 0.759, 22.801], [5.37, 4.328, 18.949], [6.305, 2.505, 18.814], [3.606, 2.682, 18.458], [9.571, 0.761, 22.804], [4.049, 0.904, 20.634], [5.383, 7.8, 18.876], [2.691, 9.47, 20.227], [5.763, 7.756, 24.327], [2.687, 6.012, 20.148], [5.359, 0.725, 19.084], [6.91, 9.51, 23.898], [2.597, 2.514, 20.295], [9.297, 0.753, 20.664], [1.543, 0.724, 20.487], [1.66, 6.008, 23.898], [5.437, 9.508, 22.512], [1.658, 2.51, 23.906], [8.197, 4.26, 24.275], [9.338, 6.017, 18.732], [0.506, 0.758, 24.33], [2.89, 4.231, 16.301], [1.351, 5.82, 18.484], [1.524, 7.72, 20.24], [5.328, 4.234, 16.903], [8.197, 0.758, 24.276], [9.288, 7.729, 20.676], [6.781, 7.829, 20.362], [7.913, 6.053, 20.2], [5.754, 0.759, 24.327], [1.49, 4.278, 20.427], [2.948, 0.761, 24.274], [0.509, 4.262, 24.333], [9.575, 7.761, 22.799], [7.852, 2.504, 20.236], [0.07, 7.695, 18.8], [9.574, 4.258, 22.807], [6.469, 6.024, 18.701], [8.164, 6.011, 22.315], [8.202, 7.762, 24.268], [2.917, 6.006, 22.315], [1.659, 9.513, 23.896], [2.915, 2.513, 22.32], [4.322, 4.255, 22.806], [3.918, 6.227, 18.515], [5.438, 6.004, 22.516], [0.007, 4.276, 18.966], [4.056, 7.698, 20.653], [9.178, 2.405, 18.658], [0.661, 7.788, 16.857], [5.864, 9.67, 14.701], [9.603, 2.597, 14.282], [9.087, 2.086, 16.442], [6.599, 3.219, 14.563], [6.632, 9.672, 18.604], [1.265, 4.575, 13.825], [6.315, 9.937, 16.367], [7.899, 0.239, 16.307], [5.858, 8.158, 16.812], [6.649, 4.467, 15.738], [4.908, 7.64, 14.679], [9.512, 4.637, 11.892], [3.203, 8.291, 15.994], [0.444, 3.554, 16.815], [5.724, 10.387, 11.769], [9.991, 4.169, 13.637], [5.176, 0.66, 16.963], [2.366, 6.44, 16.572], [6.38, 6.075, 14.994], [2.19, 2.822, 17.024], [9.144, 5.27, 14.586], [1.667, 9.662, 16.513], [4.11, 9.509, 18.844], [2.511, 1.41, 16.069], [0.109, 0.717, 16.964]]}, "run_times": ["melt and quench of 2 cells with the learned potential PET-MAD, 64 runs (170 atoms): 2,215 to 4,688 s each on 4 vCPUs (AMD EPYC, Intel Xeon).", "r²SCAN relaxation in VASP, 128 runs (170 atoms): 1,305 to 7,396 s each on 16 vCPUs (AMD EPYC, Intel Xeon).", "HSE06 single point in VASP, 4 runs (170 atoms): 1,923 to 3,424 s each on 16 vCPUs (AMD EPYC, Intel Xeon)."]}